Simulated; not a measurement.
{"formula": "Zr3RhGa3", "space_group": "Cmcm", "property": "Bader charges", "method": {"name": "r²SCAN, with Bader's analysis of the density", "program": "our DFT code", "known_error": "In our tests on over 100 crystals, our DFT code's and VASP's mean charges of an element differed by 0.01 e in the median, and by about 0.3 e at most, in perchlorates, where our DFT code's match a calculation with all the electrons."}, "notes": ["Sites are numbered by element in the order of the structure's list, and are given only where an element's atoms differ by 0.05 e or more.", "A Bader charge is not an oxidation state: in a salt it's usually smaller, and in an alloy it also counts how the atoms share the space.", "Our own script averages the atoms' charges, and gives any maximum of the density on a bond between two like atoms of a non-metal or metalloid to those atoms.", "Electrons between the atoms, as in an electride, count as an atom's unless the density has a maximum there."], "values": {"mean_charges_e": {"Zr": 1.37, "Rh": -1.32, "Ga": -0.93}, "charges_of_unlike_sites_e": {"Zr1": 1.32, "Zr2": 1.4, "Ga1": -1.18, "Ga2": -0.81}, "mean_basin_volumes_Å3": {"Zr": 16.0, "Rh": 21.6, "Ga": 19.1}}, "structure": {"cell": {"a": 3.672, "b": 10.276, "c": 13.457}, "sites": [["Zr", "4c", 0, 0.0052, 0.25], ["Zr", "8f", 0, 0.3097, 0.096], ["Rh", "4a", 0, 0, 0], ["Ga", "4c", 0, 0.7381, 0.25], ["Ga", "8f", 0, 0.4085, 0.6026]], "relaxed_in": "r²SCAN", "starting_structure": "a calculated one from the Alexandria database"}, "ground_state": {"method": "r²SCAN", "program": "our DFT code", "energy_above_hull_meV_per_atom": 70, "magnetic_order": "none"}, "run_times": {"this_property": ["Our DFT code, r²SCAN single point with Bader charges (14 atoms, 384 k-points): 24 s on 16 vCPUs (Intel Xeon)."]}}